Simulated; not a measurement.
{"formula": "HfGeSe4", "space_group": "Cmc2_1", "property": "band gap under pressure", "method": {"name": "r²SCAN+rVV10, from cells of slightly less and more volume with the shape and atoms relaxed, at 0 K", "program": "dft", "known_error": "In our tests of r²SCAN on nine mostly stiff crystals without moments, the gap's dE/d ln V was on average 1.0 eV from the measured one and its dE/dP 7 meV per GPa, though a soft crystal's error per GPa can be many times that."}, "notes": ["Its molecules, chains or layers are only weakly bound to one another, so the modulus, and any slope per GPa, is rough.", "The slopes leave out spin–orbit coupling, which can change them."], "caution": "The crystal's structure or ground state is in some doubt; see the notes after the results.", "values": {"gap_slope_with_pressure_meV_per_GPa": null, "gap_slope_with_log_volume_eV": null, "least_direct_gap_slope_with_log_volume_eV": 2.92, "hydrostatic_bulk_modulus_GPa": 27.5}, "structure": {"cell": {"a": 3.718, "b": 15.115, "c": 10.38}, "sites": [["Hf", "4a", 0, 0.1521, 0], ["Ge", "4a", 0, 0.2776, 0.2006], ["Se", "4a", 0, 0.1173, 0.7328], ["Se", "4a", 0, 0.2261, 0.4256], ["Se", "4a", 0, 0.4032, 0.6777], ["Se", "4a", 0, 0.4791, 0.4787]], "relaxed_in": "r²SCAN+rVV10", "starting_structure": "a calculated one from the Alexandria database"}, "ground_state": {"method": "r²SCAN+rVV10", "program": "dft", "energy_above_hull_meV_per_atom": 47, "band_gap_eV": 0.8, "band_gap_with_spin_orbit_eV": 0.78, "magnetic_order": "none"}, "notes_on_the_results": {"notes": ["With 2% less and more volume (steps of 0.02 in ln V), and the shape and atoms relaxed, the pressure changes by +0.60 and −0.50 GPa, which is a bulk modulus of 27.5 GPa. Each 1% of volume changes a by 0.11%, b by 0.71% and c by 0.18%.", "The r²SCAN+rVV10 gap changes by −59 meV when squeezed and by +43 meV when stretched. Those make no single slope, as the bottom of the conduction bands moves to another k-point when stretched. The squeezed side alone gives a dE/d ln V of 2.97 eV and the stretched side 2.17, and neither counts as a result.", "The least direct gap changes by −59 meV when squeezed and by +57 meV when stretched, so its dE/d ln V is 2.92 eV and its dE/dP is −105.9 meV per GPa.", "The remaining notes are on the crystal's structure and ground state.", "At its size, the gap in r²SCAN+rVV10 is typically 20 to 40% too narrow, by our tests, and can be under half the real one."]}, "run_times": {"this_property": ["r²SCAN+rVV10 relaxation in a fixed cell, 6 runs (12 atoms, 144 k-points): from 10 s (1 step) to 31 s (6 steps) on 16 vCPUs (AMD EPYC), summing to 2.3 min.", "r²SCAN+rVV10 single point with band energies, 3 runs (12 atoms): from 10 s to 12 s (both of those: 80 k-points, bands at 54 k-points) on 16 vCPUs (AMD EPYC), summing to 34 s.", "Together these used 46 vCPU-minutes."]}}